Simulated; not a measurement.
{"formula": "YCuGa", "space_group": "C2/m", "property": "optical response and colour of a metal", "method": {"name": "r²SCAN", "program": "dft", "known_error": "In our tests on 21 metals, its reflectance near 633 nm missed the measured one by 4 percentage points in the median, but by 19 to 28 in copper, TiN and AuAl₂, and in an earlier test by 38 in VN."}, "notes": ["The spectrum is that of independent particles, without local fields or spin–orbit coupling. The free electrons' damping isn't calculated, but taken as 0.1 eV. The transitions between bands are smeared by 0.1 eV, and their lifetimes, which would smooth peaks and dips, are left out.", "A reflectance is a flat surface's at normal incidence, and the colour is that of its mirror reflection in daylight. They and ε are means over polarisations. The film is free-standing and has that mean ε, and the sunlight is AM1.5G. The sphere is far smaller than the wavelength, and a value for a range is a mean over photon energy. The dip is the lowest clear local minimum from 390 to 750 nm, and its place is only rough.", "r²SCAN puts the filled d bands of Cu too high, so any transitions from them begin too low, in a true metal by some tenths of an eV.", "The lowest plasmon is taken as the first energy at which ε₁ rises through zero with an ε₂ under 2, or under 5 if that zero is sharp. The strongest peak of energy loss can lie far higher. Over 8 eV ε₁ often grazes zero, so the plasmon can be many eV wide, and another zero could have counted. Its energy hasn't been tested against measurement."], "caution": "The crystal's structure or ground state is in some doubt; see the notes after the results.", "structure": {"cell": {"a": 10.102, "b": 4.3, "c": 7.032, "beta": 132.27}, "sites": [["Y", "4i", 0.0373, 0, 0.2948], ["Cu", "4i", 0.3329, 0, 0.2849], ["Ga", "4i", 0.334, 0, 0.8855]], "relaxed_in": "r²SCAN", "starting_structure": "a guess, made by putting other elements into another crystal's structure, and relaxing or resizing it with learned potentials"}, "values": {"unscreened_plasma_energy_of_free_electrons_eV": 4.09, "least_unscreened_plasma_energy_over_polarisations_eV": 3.41, "polarisation_of_plasmon_and_onset": "in the direction in which the crystal conducts best", "lowest_plasmon_eV": 13.7, "interband_onset_eV": null, "reflectance_percent": {"450 nm": 39, "550 nm": 49, "633 nm": 55, "650 nm": 56}, "permittivity_at_633_nm": {"ε1": -5.2, "ε2": 14}, "dip_in_reflectance": {"wavelength_nm": 420, "reflectance_percent": 37}, "interband_ε2": {"0.5 eV": 52, "0.75 eV": 44, "1 eV": 31, "1.25 eV": 28, "1.5 eV": 24, "2 eV": 13, "3 eV": 8.7, "5 eV": 9.0}, "plasmonic_quality_−ε1/ε2_at_633_nm": 0.37, "colour_CIELAB": {"L*": 76, "a*": 0, "b*": 11, "C*": 11}, "sunlight_absorbed_by_an_opaque_piece_percent": 43, "daylight_through_a_10_nm_film_percent": 35, "width_of_hyperbolic_range_eV": 0.0, "absorption_of_a_small_sphere_in_water_um2_per_um3": {"400 to 700 nm": 22, "700 to 1350 nm": 5.9}, "mean_interband_ε2_from_800_to_2500_nm": 35}, "ground_state": {"method": "r²SCAN", "program": "dft", "energy_above_hull_meV_per_atom": 23, "magnetic_order": "none"}, "notes_on_the_results": {"notes": ["The free electrons' plasma energy is 4.09 eV (4.6 along b, 4.2 at 3° from a and 3.4 nearly perpendicular to the ab plane). The plasmon is given for light polarised in the direction in which the crystal conducts best. That polarisation's ε₁ first rises through zero at 2.11 eV, but with an ε₂ of 8.2 that is too damped to count as a plasmon. The lowest zero that is sharp, or has little loss, is the plasmon at 13.70 eV.", "Up to 8 eV, the mean ε₂ of the transitions between bands has local peaks of 57 at 0.6 eV and 12 at 4.2 eV. For light polarised in the direction in which the crystal conducts best, the ε₂ of the transitions between bands is already over 1 at 0.3 eV, the lowest energy that is looked at, so no onset is given. A clear window, in which it stays under 1 just above the plasmon, is looked for only where the plasmon lies under 5 eV.", "At 633 nm, by axis, ε is −12 + 17i at 8° from c, −2.0 + 17i nearly perpendicular to the bc plane and −1.8 + 8.4i along b. Depending on the polarisation, the reflectance runs from 45 to 68%, a contrast of 23 points.", "The absorption of a small sphere of it in water has no strong, clear peak between 0.5 and 5 eV, but rises to 60 μm² per μm³ by 5 eV. The sphere's plasmon needs ε₁ near −3.5 and a small ε₂.", "From 2.11 eV to 3.78 eV, ε₁ is negative for one polarisation and positive for another, and that is the widest of several such stretches. But to count as hyperbolic it has to be larger in size than ε₂ in both, and no such range is 0.05 eV wide. Within that stretch it comes nearest at 2.70 eV, where ε is −3.2 + 10i at 29° from a and 2.6 + 8.2i along b.", "The remaining notes are on the crystal's structure and ground state.", "The crystal lies 23 meV per atom above another structure of this formula, one from Alexandria in space group Pnma."]}, "run_times": {"this_property": ["r²SCAN single point with independent-particle optics (6 atoms, 540 k-points, 270-point k-mesh for the optics, 88 bands, k·p interpolation between the k-points): 87 s on 4 vCPUs (Intel Xeon)."]}}